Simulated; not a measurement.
{"material": "amorphous SiO₂/largely crystalline HfO₂ with an oxide layer of 50% Nd and 50% W", "family": "dipole layers between amorphous silica and largely crystalline hafnia", "design": {"dopant": "W", "codopant": "Nd", "share": 50}, "added_cations_1e14_per_cm2": {"Nd": 3.63, "W": 3.63}, "method": "Learned potentials made this structure. NEP89 quenched the two films, and PET-MAD relaxed them, and then, with every mass set to 25 u, melted the middle of the stack at 5000 K, held it at 3200 K for 4.5 ps, cooled it to 1400 K in 9 ps and then to 100 K, and relaxed it. r²SCAN in our DFT code at 500 eV (PAW, Γ point, dipole correction) then relaxed it for up to 12 steps, towards 0.12 eV/Å. Atoms tagged 0 stayed where the potentials put them, and those tagged 2 moved as one body. The undoped stacks' and crystalline oxides' values were calculated beforehand in our DFT code, with the same PAW files. A threshold shift is the vacuum step of a blank, which is the same stack with a layer of HfO₂, less this stack's. The learned potential is poor for open 4f shells, so it melted La in place of Nd, and only the DFT relaxation tells the two apart. There Nd is trivalent, with its 4f electrons held in the core, so their levels are left out of the gap.", "check_against_measurements": "This method missed its check: for six elements, differences between mean shifts were 0.32 V off, where 0.25 was allowed and predicting no change gives 0.44. That supports a large change's direction, and not its size. The other quantities are unchecked. No measured shift was compared for Nd. No measured shift was compared for W.", "limits": "There is no silicon channel, gate metal or fixed charge, and the layer was put at the interface by hand. The potentials have no explicit long-range electrostatics. PET-MAD's energies favour large dipoles more than r²SCAN's do, so it probably exaggerates differences between layers. The slab's free faces can set its gap. The melt's height is fixed by an assumed volume for each oxide, which the added thickness mostly repeats.", "note": "This is one small glass. Its step scatters from glass to glass by 0.6 to 1.2 V, depending on the layer, so only the mean of many is a prediction. A state's shares are as our DFT code divides it among the atoms, and another division would give other shares.", "caution": "Some of these results are doubtful; see the notes after them.", "zero_of_the_shifts": "The blank only adds HfO₂ to HfO₂, which should shift nothing, yet its vacuum step lies 0.26 ± 0.05 V from that of the stack with no layer, for an unknown cause. So the zero of these shifts is unsure by about that much, and those from the blank were mostly more negative than the measured ones.", "threshold_shift_of_all_cells_V": {"mean": -0.322, "standard_error": 0.081, "cells": 128, "mean_from_the_stack_with_no_layer": -0.058}, "r2SCAN": {"vacuum_step_hafnia_less_silica_eV": -1.413, "slab_gap_eV": 3.448, "highest_filled_state_shares": {"Si": 0.0, "O": 0.95, "Hf": 0.04, "W": 0.0, "Nd": 0.0}, "lowest_empty_state_shares": {"Si": 0.01, "O": 0.4, "Hf": 0.01, "W": 0.56, "Nd": 0.02}, "threshold_shift_V": -0.095, "largest_force_left_eV_per_angstrom": 0.1, "dopants": {"Nd": {"effective_coordination_number": 5.93, "oxygen_bond_angstrom": 2.404, "share_of_its_oxygens_on_Si": 0.24, "share_of_its_oxygens_on_Hf": 0.64}, "W": {"effective_coordination_number": 4.38, "oxygen_bond_angstrom": 1.825, "share_of_its_oxygens_on_Si": 0.22, "share_of_its_oxygens_on_Hf": 0.33}}, "Si_O_Si_bridges": 43, "oxygens_on_one_Si": 10, "O_O_bonds": 0}, "structure_from_the_learned_potentials": {"cell_angstrom": [10.5, 10.5, 30.0], "elements": "Si O O O O O O Si O Si O O Si O Si Si O O O O O O O Si O Si Si Si O Si O O Si O Si O O O Si Si O O O O O O Si Si O O O O O O Si Si O O O O O Si Si O O O O Si O Si O Si O Hf Hf O Hf Hf Hf O O Hf Hf O O Hf Hf O Hf O O O O O O O Hf O Hf Hf O O O Hf O O O O O O Hf O O Hf O O O Hf O O O Hf O O O Hf O Hf O O O O O O O Hf Hf O Hf Hf O O O O O W O O O Nd O O O Nd O Nd O O W Nd O W W O O O O O O O", "tags": "00010101010100010110011010101001110000010110100111100011001011001011111012222121222122121121212221111221221122111111122222211221112121211221211111111111111111111111111111", "positions_angstrom": [[4.192, 7.309, 6.178], [10.113, 2.678, 6.854], [5.676, 0.878, 5.056], [5.303, 1.121, 14.473], [7.445, 2.252, 6.562], [3.847, 8.251, 11.785], [2.158, 2.069, 6.333], [4.944, 9.395, 11.286], [2.629, 6.923, 5.951], [0.78, 0.341, 11.339], [1.363, 6.406, 8.279], [1.833, 6.886, 10.722], [7.486, 5.762, 8.513], [6.693, 7.176, 8.399], [5.198, 10.013, 5.875], [7.825, 2.048, 10.113], [8.448, 8.192, 6.312], [7.712, 5.356, 10.04], [10.418, 5.112, 10.113], [10.499, 6.681, 5.911], [5.989, 3.708, 5.188], [3.676, 2.866, 10.243], [9.993, 7.624, 9.646], [3.377, 1.341, 7.128], [7.69, 0.872, 11.207], [1.363, 6.176, 6.651], [8.532, 10.401, 12.157], [5.959, 2.256, 5.938], [4.537, 0.432, 10.882], [1.162, 3.162, 7.014], [6.44, 9.789, 6.896], [9.125, 5.458, 12.285], [0.653, 6.504, 9.699], [8.719, 3.187, 10.86], [8.837, 1.728, 7.159], [5.156, 6.067, 5.819], [8.263, 9.516, 8.715], [6.666, 4.734, 7.558], [5.213, 7.354, 9.016], [2.482, 2.821, 15.676], [4.788, 8.552, 5.272], [5.164, 2.563, 12.323], [4.428, 6.332, 9.997], [4.737, 2.256, 7.038], [6.244, 2.392, 9.907], [1.644, 3.34, 8.57], [6.424, 5.077, 5.964], [4.929, 2.017, 10.821], [4.56, 5.602, 16.055], [1.755, 10.054, 12.329], [10.009, 0.573, 12.395], [8.926, 6.031, 7.829], [8.643, 1.626, 8.766], [3.774, 10.405, 6.544], [4.823, 2.607, 13.885], [9.016, 4.763, 10.822], [4.245, 7.67, 7.776], [7.83, 5.786, 5.464], [5.48, 8.711, 9.919], [1.404, 4.589, 6.328], [8.63, 9.012, 11.322], [9.353, 9.073, 9.856], [8.938, 6.659, 6.319], [8.978, 0.225, 6.547], [0.103, 10.108, 10.032], [2.813, 1.052, 8.626], [3.516, 5.762, 12.432], [2.327, 2.269, 9.587], [1.341, 1.745, 10.75], [3.372, 6.757, 11.205], [5.902, 9.585, 12.578], [8.029, 9.513, 7.104], [7.292, 8.565, 18.15], [9.492, 1.442, 24.517], [4.244, 9.275, 23.416], [0.745, 7.836, 24.941], [5.993, 1.44, 24.518], [0.488, 0.674, 17.662], [9.492, 6.691, 24.516], [4.512, 7.755, 17.64], [2.494, 8.159, 23.124], [7.742, 9.278, 23.419], [2.493, 6.688, 24.513], [4.198, 4.313, 21.289], [0.74, 5.396, 24.883], [0.743, 4.025, 23.414], [9.489, 5.301, 20.803], [7.738, 5.398, 24.89], [3.121, 5.161, 17.399], [10.02, 9.747, 18.919], [7.744, 2.59, 24.943], [3.212, 2.697, 14.209], [5.993, 2.911, 23.128], [2.832, 8.335, 15.27], [7.744, 7.84, 24.944], [4.242, 7.836, 24.942], [7.741, 4.028, 23.418], [6.262, 2.742, 19.99], [0.876, 7.91, 18.964], [6.249, 0.884, 20.93], [7.62, 9.565, 21.289], [2.493, 2.908, 23.122], [4.241, 2.587, 24.942], [5.872, 4.876, 20.43], [7.738, 0.149, 24.892], [9.481, 0.189, 22.932], [8.365, 1.386, 20.234], [9.354, 4.198, 19.178], [0.745, 2.587, 24.941], [2.488, 0.184, 22.931], [2.403, 5.091, 20.76], [2.094, 6.894, 20.238], [1.722, 6.587, 17.61], [2.691, 10.398, 20.743], [3.766, 3.116, 16.665], [1.456, 9.299, 17.232], [9.9, 7.012, 19.989], [0.743, 9.275, 23.415], [9.492, 8.163, 23.128], [5.988, 0.188, 22.932], [0.74, 0.146, 24.885], [4.243, 4.026, 23.415], [2.49, 5.434, 22.93], [7.694, 4.541, 21.272], [5.038, 4.632, 18.467], [5.993, 6.688, 24.517], [5.987, 5.437, 22.93], [5.182, 8.52, 19.486], [0.804, 9.577, 21.234], [5.795, 10.453, 19.299], [4.243, 0.145, 24.887], [3.081, 9.088, 19.091], [5.994, 8.161, 23.128], [4.301, 9.194, 21.275], [9.48, 5.438, 22.931], [7.987, 2.726, 18.591], [9.362, 10.266, 20.753], [9.492, 2.912, 23.128], [2.493, 1.439, 24.515], [5.944, 4.088, 16.598], [4.242, 5.394, 24.886], [5.336, 8.735, 14.975], [5.843, 6.809, 20.169], [0.669, 4.297, 21.312], [9.987, 7.797, 13.706], [8.5, 8.688, 16.86], [9.779, 7.469, 17.407], [7.984, 7.688, 15.486], [9.563, 2.019, 17.627], [10.064, 5.056, 17.091], [4.003, 10.486, 16.84], [9.049, 5.3, 14.96], [1.584, 1.503, 16.023], [0.901, 9.592, 14.371], [7.174, 10.196, 16.023], [4.249, 1.985, 18.635], [2.458, 4.155, 19.002], [7.75, 4.456, 17.26], [6.308, 10.105, 14.474], [4.737, 6.649, 14.06], [7.01, 6.775, 13.291], [3.275, 8.919, 16.951], [8.708, 6.53, 13.749], [1.69, 4.222, 16.053], [8.056, 10.214, 13.677], [6.352, 2.304, 17.399], [4.153, 1.302, 20.895], [1.834, 0.994, 19.165], [9.739, 9.984, 16.248], [5.735, 3.721, 14.587]]}, "structure_after_r2SCAN": {"cell_angstrom": [10.5, 10.5, 30.0], "elements": "Si O O O O O O Si O Si O O Si O Si Si O O O O O O O Si O Si Si Si O Si O O Si O Si O O O Si Si O O O O O O Si Si O O O O O O Si Si O O O O O Si Si O O O O Si O Si O Si O Hf Hf O Hf Hf Hf O O Hf Hf O O Hf Hf O Hf O O O O O O O Hf O Hf Hf O O O Hf O O O O O O Hf O O Hf O O O Hf O O O Hf O O O Hf O Hf O O O O O O O Hf Hf O Hf Hf O O O O O W O O O Nd O O O Nd O Nd O O W Nd O W W O O O O O O O", "tags": "00010101010100010110011010101001110000010110100111100011001011001011111012222121222122121121212221111221221122111111122222211221112121211221211111111111111111111111111111", "positions_angstrom": [[4.192, 7.309, 6.178], [10.113, 2.678, 6.854], [5.676, 0.878, 5.056], [5.3, 1.078, 14.489], [7.445, 2.252, 6.562], [3.884, 8.286, 11.781], [2.158, 2.069, 6.333], [4.964, 9.416, 11.252], [2.629, 6.923, 5.951], [0.781, 0.33, 11.345], [1.363, 6.406, 8.279], [1.864, 6.913, 10.732], [7.486, 5.762, 8.513], [6.693, 7.176, 8.399], [5.198, 10.013, 5.875], [7.843, 2.054, 10.117], [8.448, 8.192, 6.312], [7.721, 5.351, 10.032], [10.437, 5.144, 10.138], [10.499, 6.681, 5.911], [5.989, 3.708, 5.188], [3.687, 2.88, 10.213], [10.022, 7.649, 9.638], [3.377, 1.341, 7.128], [7.733, 0.893, 11.22], [1.363, 6.176, 6.651], [8.53, 10.391, 12.174], [5.959, 2.256, 5.938], [4.528, 0.436, 10.817], [1.162, 3.162, 7.014], [6.44, 9.789, 6.896], [9.073, 5.444, 12.281], [0.68, 6.529, 9.712], [8.757, 3.192, 10.838], [8.837, 1.728, 7.159], [5.156, 6.067, 5.819], [8.263, 9.516, 8.715], [6.666, 4.734, 7.558], [5.213, 7.354, 9.016], [2.313, 2.435, 15.529], [4.788, 8.552, 5.272], [5.153, 2.515, 12.303], [4.439, 6.345, 10.019], [4.737, 2.256, 7.038], [6.265, 2.397, 9.904], [1.644, 3.34, 8.57], [6.424, 5.077, 5.964], [4.933, 2.014, 10.785], [4.317, 5.381, 16.146], [1.748, 9.985, 12.29], [10.023, 0.533, 12.424], [8.926, 6.031, 7.829], [8.643, 1.626, 8.766], [3.774, 10.405, 6.544], [4.728, 2.498, 13.839], [9.027, 4.77, 10.814], [4.245, 7.67, 7.776], [7.83, 5.786, 5.464], [5.491, 8.725, 9.888], [1.404, 4.589, 6.328], [8.635, 9.012, 11.324], [9.354, 9.084, 9.856], [8.938, 6.659, 6.319], [8.978, 0.225, 6.547], [0.08, 10.147, 10.026], [2.813, 1.052, 8.626], [3.51, 5.814, 12.487], [2.329, 2.269, 9.591], [1.369, 1.735, 10.775], [3.404, 6.793, 11.24], [5.967, 9.664, 12.5], [8.029, 9.513, 7.104], [7.232, 8.347, 18.182], [9.336, 1.062, 24.389], [4.088, 8.895, 23.288], [0.59, 7.456, 24.812], [5.837, 1.06, 24.39], [0.366, 0.343, 17.539], [9.336, 6.311, 24.388], [4.607, 7.721, 17.431], [2.338, 7.779, 22.996], [7.586, 8.898, 23.291], [2.338, 6.308, 24.385], [4.057, 3.95, 21.187], [0.584, 5.016, 24.755], [0.587, 3.645, 23.286], [9.355, 5.0, 20.679], [7.582, 5.018, 24.761], [2.864, 4.683, 17.308], [9.83, 9.431, 18.736], [7.588, 2.21, 24.815], [3.096, 2.451, 14.086], [5.838, 2.531, 23.0], [2.774, 8.164, 15.198], [7.589, 7.46, 24.816], [4.087, 7.456, 24.814], [7.586, 3.648, 23.289], [6.137, 2.424, 19.916], [0.771, 7.523, 18.832], [6.092, 0.568, 20.834], [7.434, 9.195, 21.147], [2.338, 2.528, 22.994], [4.085, 2.207, 24.814], [5.733, 4.537, 20.355], [7.582, -0.231, 24.764], [9.325, -0.191, 22.804], [8.238, 1.022, 20.12], [9.262, 3.924, 19.048], [0.59, 2.207, 24.813], [2.333, -0.196, 22.803], [2.252, 4.672, 20.644], [2.022, 6.462, 20.053], [1.424, 6.069, 17.529], [2.577, 10.043, 20.602], [3.558, 2.742, 16.566], [1.372, 8.933, 17.192], [9.788, 6.759, 19.96], [0.588, 8.895, 23.287], [9.336, 7.783, 23.0], [5.833, -0.192, 22.804], [0.584, -0.234, 24.756], [4.087, 3.646, 23.287], [2.334, 5.054, 22.802], [7.575, 4.2, 21.145], [4.82, 4.234, 18.426], [5.838, 6.308, 24.388], [5.831, 5.057, 22.802], [5.173, 8.22, 19.362], [0.665, 9.236, 21.074], [5.623, 10.209, 19.179], [4.088, -0.235, 24.759], [3.014, 8.69, 18.962], [5.838, 7.781, 23.0], [4.193, 8.85, 21.143], [9.325, 5.058, 22.803], [7.885, 2.43, 18.515], [9.189, 9.864, 20.601], [9.337, 2.532, 23.0], [2.338, 1.059, 24.387], [5.792, 3.86, 16.603], [4.087, 5.014, 24.758], [5.234, 8.682, 14.772], [5.746, 6.454, 20.003], [0.496, 3.938, 21.196], [9.845, 7.726, 13.744], [8.427, 8.465, 16.866], [9.632, 7.146, 17.336], [7.828, 7.487, 15.506], [9.464, 1.724, 17.546], [9.914, 4.742, 16.954], [3.814, 10.403, 16.795], [8.918, 5.157, 14.924], [1.428, 1.077, 15.781], [0.876, 9.423, 14.284], [7.099, 9.985, 16.022], [4.153, 1.731, 18.584], [2.321, 3.655, 18.944], [7.586, 4.231, 17.25], [6.287, 10.042, 14.434], [4.679, 6.506, 14.204], [6.875, 6.661, 13.305], [3.23, 8.774, 16.877], [8.581, 6.443, 13.762], [1.443, 3.778, 15.948], [8.051, 10.196, 13.696], [6.238, 2.061, 17.326], [4.0, 0.973, 20.812], [1.77, 0.616, 19.01], [9.684, 9.691, 16.142], [5.521, 3.686, 14.573]]}, "notes_on_the_results": {"known_limit": "Where our DFT code holds a lanthanide's 4f shell in the core, it uses pslibrary's PAW files with an added f projector. That projector was set by agreement with VASP, so a repeat in VASP isn't wholly independent. "}, "run_times": ["melt and quench of 2 cells with the learned potential PET-MAD, 64 runs (170 atoms): 2,180 to 5,684 s each on 4 vCPUs (AMD EPYC, Intel Xeon).", "r²SCAN relaxation in our DFT code, 128 runs (170 atoms): 143 to 1,262 s each on 16 vCPUs (AMD EPYC, Intel Xeon).", "HSE06 single point in our DFT code, 4 runs (170 atoms): 430 to 771 s each on 16 vCPUs (AMD EPYC, Intel Xeon)."]}